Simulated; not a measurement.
{"material": "amorphous Ba₀.₇Sc₀.₃O₁.₁₅ on 4H-SiC", "family": "amorphous insulators on GaN and silicon carbide", "design": {"channel": "4H-SiC", "host": "Ba", "guest": "Sc", "share": 0.3, "nitrogen": 0}, "what": "one periodic stack of amorphous Ba₀.₇Sc₀.₃O₁.₁₅ and 4H-SiC(0001), with two interfaces", "formula": "Ba28Sc12C120H24O58Si120", "method": "Quenched from the melt with the learned potential PET-MAD, and partly relaxed in r²SCAN with the channel's inner planes held. The barriers use this stack's line-up, HSE06 edges for the channel, and dielectric-dependent PBE0 edges for the vibrating glass. The channel is two mirrored halves, whose backs are capped with hydrogen and face each other across a gap.", "check_against_measurements": {"summary": "Barriers for holes were compared with 18 photoemission values from three groups, mostly of simple oxides on GaN. A change of insulator within one group's values was 0.63 eV off, against 1.03 eV for predicting no change, but among the metal oxides alone it was hardly better than predicting no change. Barriers for electrons failed the same check (1.6 eV off, no better than no change), and oxynitrides, the interface's own dipole and the other properties are unchecked.", "properties": {"barrier for holes": {"bar": "missed, with an error in a change of 0.63 eV, where 0.5 was allowed and predicting no change gives 1.03", "least_change_taken_as_resolved": "0.65 eV"}}, "failed": {"barrier for electrons": "an error in a change of 1.63 eV, against a bar of 0.50 and 1.60 for predicting no change"}}, "known_limit": "Against 12 measured cases on GaN and SiC, ten of this method's conduction edges were within about 0.8 eV, as often high as low. MgO's was about 3 eV too low, and that of an oxide of Al and Ti 1.5 eV too high. So a change in the barrier for electrons between insulators was no better than predicting none.", "caveats": ["By our own rule, a cell is partly crystallised if its cations' strongest Bragg peak is over half a perfect crystal's. Glassy ones have 0.15 to 0.4 of it, and some lie between.", "The hybrid's gaps of these glasses can miss those of real films by about 2 eV either way. Silica's is 9.9 eV against a measured 8.9 (Afanas'ev and Stesmans, 2000), and MgO's barriers on GaN are 2.3 eV for holes and 0.1 for electrons, against a measured 1.2 and 2.8 (Supardan and colleagues, 2019)."], "quench_ps": 13.8, "partly_crystallised": false, "strongest_bragg_peak_of_the_cations": 0.299, "barriers_ev": {"electrons": -0.551, "holes": 1.873}, "r2scan_gap_at_one_k_point_ev": 1.59, "largest_force_left_ev_angstrom": 0.2, "structure_from_learned_potential": {"lattice_angstrom": [[9.228, 5.328, 0.0], [-9.228, 5.328, 0.0], [0.0, 0.0, 51.456]], "sites_fractional": [["Si", 0.0004, 0.5023, 0.5344], ["Si", 0.1632, 0.8347, 0.5333], ["Si", 0.9985, 0.9993, 0.5343], ["Si", 0.1735, 0.3408, 0.5342], ["Si", 0.3313, 0.6735, 0.5345], ["Si", 0.3315, 0.1653, 0.5231], ["Si", 0.5007, 0.4989, 0.5326], ["Si", 0.6697, 0.8297, 0.5339], ["Si", 0.4979, 0.0097, 0.5328], ["Si", 0.6731, 0.334, 0.5331], ["Si", 0.8301, 0.6625, 0.5327], ["Si", 0.8296, 0.1629, 0.5336], ["C", 0.165, 0.6685, 0.5209], ["C", 0.3285, 0.9969, 0.5188], ["C", 0.1648, 0.1682, 0.5209], ["C", 0.3361, 0.5063, 0.521], ["C", 0.5022, 0.8385, 0.5225], ["C", 0.5018, 0.3315, 0.5201], ["C", 0.6656, 0.664, 0.52], ["C", 0.8338, 0.9987, 0.5209], ["C", 0.6676, 0.1682, 0.5199], ["C", 0.8351, 0.5, 0.5203], ["C", 0.9973, 0.8334, 0.5209], ["C", 0.0011, 0.3341, 0.5221], ["Si", 0.1658, 0.6663, 0.4842], ["Si", 0.3324, 0.998, 0.4824], ["Si", 0.1646, 0.1667, 0.4831], ["Si", 0.3336, 0.5022, 0.4842], ["Si", 0.5009, 0.8342, 0.4847], ["Si", 0.5017, 0.3341, 0.4828], ["Si", 0.6665, 0.6668, 0.4837], ["Si", 0.8329, 0.9992, 0.4842], ["Si", 0.6675, 0.167, 0.4837], ["Si", 0.8343, 0.4999, 0.4839], ["Si", 0.9988, 0.8328, 0.4841], ["Si", 0.0002, 0.3341, 0.4847], ["C", 0.1667, 0.5, 0.4715], ["C", 0.3333, 0.8333, 0.4715], ["C", 0.1667, 1.0, 0.4715], ["C", 0.3333, 0.3333, 0.4715], ["C", 0.5, 0.6667, 0.4715], ["C", 0.5, 0.1667, 0.4715], ["C", 0.6667, 0.5, 0.4715], ["C", 0.8333, 0.8333, 0.4715], ["C", 0.6667, 1.0, 0.4715], ["C", 0.8333, 0.3333, 0.4715], ["C", 0.0, 0.6667, 0.4715], ["C", 0.0, 0.1667, 0.4715], ["Si", 0.1667, 0.5, 0.4347], ["Si", 0.3333, 0.8333, 0.4347], ["Si", 0.1667, 1.0, 0.4347], ["Si", 0.3333, 0.3333, 0.4347], ["Si", 0.5, 0.6667, 0.4347], ["Si", 0.5, 0.1667, 0.4347], ["Si", 0.6667, 0.5, 0.4347], ["Si", 0.8333, 0.8333, 0.4347], ["Si", 0.6667, 1.0, 0.4347], ["Si", 0.8333, 0.3333, 0.4347], ["Si", 0.0, 0.6667, 0.4347], ["Si", 0.0, 0.1667, 0.4347], ["C", 0.1667, 0.6667, 0.4225], ["C", 0.3333, 0.0, 0.4225], ["C", 0.1667, 0.1667, 0.4225], ["C", 0.3333, 0.5, 0.4225], ["C", 0.5, 0.8333, 0.4225], ["C", 0.5, 0.3333, 0.4225], ["C", 0.6667, 0.6667, 0.4225], ["C", 0.8333, 0.0, 0.4225], ["C", 0.6667, 0.1667, 0.4225], ["C", 0.8333, 0.5, 0.4225], ["C", 0.0, 0.8333, 0.4225], ["C", 0.0, 0.3333, 0.4225], ["Si", 0.1667, 0.6667, 0.3858], ["Si", 0.3333, 0.0, 0.3858], ["Si", 0.1667, 0.1667, 0.3858], ["Si", 0.3333, 0.5, 0.3858], ["Si", 0.5, 0.8333, 0.3858], ["Si", 0.5, 0.3333, 0.3858], ["Si", 0.6667, 0.6667, 0.3858], ["Si", 0.8333, 0.0, 0.3858], ["Si", 0.6667, 0.1667, 0.3858], ["Si", 0.8333, 0.5, 0.3858], ["Si", 0.0, 0.8333, 0.3858], ["Si", 0.0, 0.3333, 0.3858], ["C", 1.0, 0.5, 0.3736], ["C", 0.1667, 0.8333, 0.3736], ["C", 0.0, 0.0, 0.3736], ["C", 0.1667, 0.3333, 0.3736], ["C", 0.3333, 0.6667, 0.3736], ["C", 0.3333, 0.1667, 0.3736], ["C", 0.5, 0.5, 0.3736], ["C", 0.6667, 0.8333, 0.3736], ["C", 0.5, 1.0, 0.3736], ["C", 0.6667, 0.3333, 0.3736], ["C", 0.8333, 0.6667, 0.3736], ["C", 0.8333, 0.1667, 0.3736], ["Si", 1.0, 0.5, 0.3368], ["Si", 0.1667, 0.8333, 0.3368], ["Si", 0.0, 0.0, 0.3368], ["Si", 0.1667, 0.3333, 0.3368], ["Si", 0.3333, 0.6667, 0.3368], ["Si", 0.3333, 0.1667, 0.3368], ["Si", 0.5, 0.5, 0.3368], ["Si", 0.6667, 0.8333, 0.3368], ["Si", 0.5, 1.0, 0.3368], ["Si", 0.6667, 0.3333, 0.3368], ["Si", 0.8333, 0.6667, 0.3368], ["Si", 0.8333, 0.1667, 0.3368], ["C", 0.1667, 0.6667, 0.3246], ["C", 0.3333, 0.0, 0.3246], ["C", 0.1667, 0.1667, 0.3246], ["C", 0.3333, 0.5, 0.3246], ["C", 0.5, 0.8333, 0.3246], ["C", 0.5, 0.3333, 0.3246], ["C", 0.6667, 0.6667, 0.3246], ["C", 0.8333, 0.0, 0.3246], ["C", 0.6667, 0.1667, 0.3246], ["C", 0.8333, 0.5, 0.3246], ["C", 0.0, 0.8333, 0.3246], ["C", 0.0, 0.3333, 0.3246], ["H", 0.1667, 0.6667, 0.3038], ["H", 0.3333, 0.0, 0.3038], ["H", 0.1667, 0.1667, 0.3038], ["H", 0.3333, 0.5, 0.3038], ["H", 0.5, 0.8333, 0.3038], ["H", 0.5, 0.3333, 0.3038], ["H", 0.6667, 0.6667, 0.3038], ["H", 0.8333, 0.0, 0.3038], ["H", 0.6667, 0.1667, 0.3038], ["H", 0.8333, 0.5, 0.3038], ["H", 0.0, 0.8333, 0.3038], ["H", 0.0, 0.3333, 0.3038], ["Si", 0.005, 0.5091, 0.0006], ["Si", 0.1698, 0.835, 0.9995], ["Si", 0.9939, 0.9973, 0.9985], ["Si", 0.1703, 0.3335, 0.9982], ["Si", 0.3326, 0.6653, 0.9998], ["Si", 0.3351, 0.1664, 0.9991], ["Si", 0.5002, 0.4976, 0.9979], ["Si", 0.6667, 0.8344, 0.9997], ["Si", 0.5014, 0.0, 0.9984], ["Si", 0.6698, 0.3358, 0.9992], ["Si", 0.8346, 0.6665, 0.0109], ["Si", 0.8369, 0.1746, 0.9975], ["C", 0.1698, 0.6708, 0.013], ["C", 0.3355, 0.0006, 0.0119], ["C", 0.1646, 0.1637, 0.0111], ["C", 0.3361, 0.4999, 0.0116], ["C", 0.5001, 0.8333, 0.0119], ["C", 0.5021, 0.3342, 0.0116], ["C", 0.6664, 0.6664, 0.0125], ["C", 0.8327, 0.0041, 0.0114], ["C", 0.668, 0.168, 0.0111], ["C", 0.8342, 0.4989, 0.0139], ["C", 0.0023, 0.8353, 0.0125], ["C", 0.0035, 0.338, 0.011], ["Si", 0.1681, 0.6675, 0.0491], ["Si", 0.3345, 0.0002, 0.0485], ["Si", 0.1661, 0.1666, 0.0481], ["Si", 0.3334, 0.4993, 0.0483], ["Si", 0.4999, 0.834, 0.0485], ["Si", 0.4996, 0.3329, 0.0483], ["Si", 0.6646, 0.6662, 0.0498], ["Si", 0.8334, 0.0022, 0.0482], ["Si", 0.6663, 0.1662, 0.0481], ["Si", 0.8331, 0.4981, 0.0504], ["Si", 0.0023, 0.8356, 0.0498], ["Si", 0.001, 0.3337, 0.0481], ["C", 0.1667, 0.5, 0.0611], ["C", 0.3333, 0.8333, 0.0611], ["C", 0.1667, 1.0, 0.0611], ["C", 0.3333, 0.3333, 0.0611], ["C", 0.5, 0.6667, 0.0611], ["C", 0.5, 0.1667, 0.0611], ["C", 0.6667, 0.5, 0.0611], ["C", 0.8333, 0.8333, 0.0611], ["C", 0.6667, 1.0, 0.0611], ["C", 0.8333, 0.3333, 0.0611], ["C", 0.0, 0.6667, 0.0611], ["C", 0.0, 0.1667, 0.0611], ["Si", 0.1667, 0.5, 0.0979], ["Si", 0.3333, 0.8333, 0.0979], ["Si", 0.1667, 1.0, 0.0979], ["Si", 0.3333, 0.3333, 0.0979], ["Si", 0.5, 0.6667, 0.0979], ["Si", 0.5, 0.1667, 0.0979], ["Si", 0.6667, 0.5, 0.0979], ["Si", 0.8333, 0.8333, 0.0979], ["Si", 0.6667, 1.0, 0.0979], ["Si", 0.8333, 0.3333, 0.0979], ["Si", 0.0, 0.6667, 0.0979], ["Si", 0.0, 0.1667, 0.0979], ["C", 0.1667, 0.6667, 0.1101], ["C", 0.3333, 0.0, 0.1101], ["C", 0.1667, 0.1667, 0.1101], ["C", 0.3333, 0.5, 0.1101], ["C", 0.5, 0.8333, 0.1101], ["C", 0.5, 0.3333, 0.1101], ["C", 0.6667, 0.6667, 0.1101], ["C", 0.8333, 0.0, 0.1101], ["C", 0.6667, 0.1667, 0.1101], ["C", 0.8333, 0.5, 0.1101], ["C", 0.0, 0.8333, 0.1101], ["C", 0.0, 0.3333, 0.1101], ["Si", 0.1667, 0.6667, 0.1468], ["Si", 0.3333, 0.0, 0.1468], ["Si", 0.1667, 0.1667, 0.1468], ["Si", 0.3333, 0.5, 0.1468], ["Si", 0.5, 0.8333, 0.1468], ["Si", 0.5, 0.3333, 0.1468], ["Si", 0.6667, 0.6667, 0.1468], ["Si", 0.8333, 0.0, 0.1468], ["Si", 0.6667, 0.1667, 0.1468], ["Si", 0.8333, 0.5, 0.1468], ["Si", 0.0, 0.8333, 0.1468], ["Si", 0.0, 0.3333, 0.1468], ["C", 1.0, 0.5, 0.1589], ["C", 0.1667, 0.8333, 0.1589], ["C", 0.0, 0.0, 0.1589], ["C", 0.1667, 0.3333, 0.1589], ["C", 0.3333, 0.6667, 0.1589], ["C", 0.3333, 0.1667, 0.1589], ["C", 0.5, 0.5, 0.1589], ["C", 0.6667, 0.8333, 0.1589], ["C", 0.5, 1.0, 0.1589], ["C", 0.6667, 0.3333, 0.1589], ["C", 0.8333, 0.6667, 0.1589], ["C", 0.8333, 0.1667, 0.1589], ["Si", 1.0, 0.5, 0.1957], ["Si", 0.1667, 0.8333, 0.1957], ["Si", 0.0, 0.0, 0.1957], ["Si", 0.1667, 0.3333, 0.1957], ["Si", 0.3333, 0.6667, 0.1957], ["Si", 0.3333, 0.1667, 0.1957], ["Si", 0.5, 0.5, 0.1957], ["Si", 0.6667, 0.8333, 0.1957], ["Si", 0.5, 1.0, 0.1957], ["Si", 0.6667, 0.3333, 0.1957], ["Si", 0.8333, 0.6667, 0.1957], ["Si", 0.8333, 0.1667, 0.1957], ["C", 0.1667, 0.6667, 0.208], ["C", 0.3333, 0.0, 0.208], ["C", 0.1667, 0.1667, 0.208], ["C", 0.3333, 0.5, 0.208], ["C", 0.5, 0.8333, 0.208], ["C", 0.5, 0.3333, 0.208], ["C", 0.6667, 0.6667, 0.208], ["C", 0.8333, 0.0, 0.208], ["C", 0.6667, 0.1667, 0.208], ["C", 0.8333, 0.5, 0.208], ["C", 0.0, 0.8333, 0.208], ["C", 0.0, 0.3333, 0.208], ["H", 0.1667, 0.6667, 0.2288], ["H", 0.3333, 0.0, 0.2288], ["H", 0.1667, 0.1667, 0.2288], ["H", 0.3333, 0.5, 0.2288], ["H", 0.5, 0.8333, 0.2288], ["H", 0.5, 0.3333, 0.2288], ["H", 0.6667, 0.6667, 0.2288], ["H", 0.8333, 0.0, 0.2288], ["H", 0.6667, 0.1667, 0.2288], ["H", 0.8333, 0.5, 0.2288], ["H", 0.0, 0.8333, 0.2288], ["H", 0.0, 0.3333, 0.2288], ["O", 0.4627, 0.2607, 0.7396], ["Sc", 0.9862, 0.6353, 0.6474], ["Ba", 0.5265, 0.1332, 0.8279], ["Ba", 0.2704, 0.1256, 0.7087], ["O", 0.0816, 0.1584, 0.746], ["O", 0.9941, 0.611, 0.8303], ["Ba", 0.312, 0.3134, 0.7741], ["O", 0.3587, 0.8645, 0.7173], ["O", 0.6815, 0.8147, 0.5654], ["O", 0.6662, 0.8175, 0.9688], ["Sc", 0.0708, 0.4689, 0.8323], ["O", 0.9719, 0.9664, 0.9676], ["O", 0.63, 0.0298, 0.6415], ["O", 0.7046, 0.2844, 0.7847], ["Ba", 0.5238, 0.7582, 0.7232], ["Ba", 0.4967, 0.0717, 0.7573], ["Ba", 0.6977, 0.9751, 0.9352], ["Sc", 0.8048, 0.4918, 0.5926], ["O", 0.7977, 0.6044, 0.7917], ["O", 0.5685, 0.7338, 0.6716], ["O", 0.394, 0.7221, 0.9185], ["Ba", 0.3737, 0.9155, 0.6617], ["Ba", 0.0576, 0.8265, 0.7976], ["O", 0.8844, 0.9347, 0.7909], ["Sc", 0.8715, 0.8274, 0.5877], ["O", 0.5469, 0.6192, 0.861], ["Ba", 0.1006, 0.6928, 0.7137], ["O", 0.9999, 0.512, 0.5667], ["O", 0.4786, 0.0397, 0.5628], ["Ba", 0.8466, 0.783, 0.6908], ["Ba", 0.4248, 0.2307, 0.586], ["O", 0.4992, 0.9898, 0.9663], ["O", 0.9945, 0.5357, 0.9701], ["Ba", 0.1558, 0.0547, 0.9346], ["O", 0.8667, 0.3093, 0.8289], ["Ba", 0.7609, 0.5778, 0.8733], ["O", 0.2687, 0.3509, 0.6247], ["O", 0.1709, 0.8483, 0.5647], ["Ba", 0.7979, 0.6758, 0.9506], ["O", 0.3341, 0.0513, 0.7964], ["Ba", 0.9691, 0.2228, 0.7058], ["O", 0.3424, 0.1667, 0.9678], ["Ba", 0.2468, 0.5212, 0.6581], ["Ba", 0.6955, 0.4958, 0.7489], ["O", 0.841, 0.1924, 0.9656], ["O", 0.6198, 0.3907, 0.8367], ["Ba", 0.4217, 0.5744, 0.5957], ["O", 0.0873, 0.8224, 0.6709], ["Sc", 0.1401, 0.6958, 0.5899], ["Ba", 0.5997, 0.9601, 0.592], ["O", 0.9637, 0.7142, 0.6089], ["O", 0.1678, 0.8392, 0.968], ["Ba", 0.0053, 0.2792, 0.5969], ["Ba", 0.138, 0.6491, 0.8938], ["O", 0.2671, 0.9138, 0.9163], ["O", 0.3873, 0.4467, 0.9112], ["Sc", 0.7891, 0.444, 0.813], ["O", 0.5146, 0.5044, 0.9666], ["O", 0.7119, 0.7377, 0.9102], ["O", 0.3181, 0.6609, 0.9683], ["Ba", 0.9087, 0.1961, 0.7901], ["O", 0.8927, 0.0274, 0.6722], ["O", 0.813, 0.4706, 0.9169], ["Sc", 0.7152, 0.9121, 0.6511], ["O", 0.5025, 0.4763, 0.5633], ["O", 0.7945, 0.8871, 0.6177], ["O", 0.7604, 0.9714, 0.7355], ["O", 0.4049, 0.1644, 0.6634], ["O", 0.5239, 0.5827, 0.7624], ["O", 0.6279, 0.3999, 0.6155], ["Sc", 0.3265, 0.8382, 0.9456], ["O", 0.0288, 0.5087, 0.6761], ["Sc", 0.2772, 0.4982, 0.9405], ["O", 0.6791, 0.3421, 0.5645], ["Ba", 0.7357, 0.2969, 0.6531], ["O", 0.1629, 0.3817, 0.8095], ["Ba", 0.3234, 0.3873, 0.8533], ["O", 0.3198, 0.6843, 0.5662], ["O", 0.0019, 0.0001, 0.5661], ["O", 0.9213, 0.4491, 0.6201], ["Ba", 0.6402, 0.7006, 0.8043], ["Ba", 0.1372, 0.1034, 0.6468], ["O", 0.1935, 0.3446, 0.5652], ["Sc", 0.918, 0.9566, 0.7523], ["O", 0.2033, 0.2937, 0.6848], ["Ba", 0.5221, 0.3172, 0.934], ["O", 0.0875, 0.4501, 0.9252], ["O", 0.1824, 0.3369, 0.9668], ["O", 0.7949, 0.5654, 0.6657], ["O", 0.6983, 0.3592, 0.9682], ["O", 0.9592, 0.8059, 0.7372], ["Ba", 0.5132, 0.4369, 0.656], ["O", 0.2404, 0.7131, 0.6235], ["Sc", 0.8995, 0.3924, 0.9434], ["Sc", 0.5096, 0.6498, 0.8981], ["O", 0.8132, 0.149, 0.5648], ["O", 0.1909, 0.5089, 0.8626], ["O", 0.8239, 0.6535, 0.5644]]}, "structure_after_r2scan": {"lattice_angstrom": [[9.228, 5.328, 0.0], [-9.228, 5.328, 0.0], [0.0, 0.0, 51.456]], "sites_fractional": [["Si", 0.9995, 0.5031, 0.5338], ["Si", 0.1629, 0.8358, 0.5326], ["Si", 0.9968, 0.9981, 0.5339], ["Si", 0.1734, 0.337, 0.5336], ["Si", 0.3293, 0.6699, 0.5346], ["Si", 0.3305, 0.1647, 0.5234], ["Si", 0.4993, 0.5023, 0.5322], ["Si", 0.6676, 0.8325, 0.5336], ["Si", 0.4966, 0.0065, 0.5334], ["Si", 0.6702, 0.3325, 0.5333], ["Si", 0.8284, 0.6633, 0.532], ["Si", 0.8348, 0.1677, 0.5336], ["C", 0.1649, 0.669, 0.5209], ["C", 0.3297, 0.998, 0.5189], ["C", 0.1632, 0.1653, 0.5203], ["C", 0.334, 0.5051, 0.5207], ["C", 0.4992, 0.8363, 0.5224], ["C", 0.5004, 0.3327, 0.5204], ["C", 0.6651, 0.6666, 0.5198], ["C", 0.8332, 0.0005, 0.5209], ["C", 0.6674, 0.1672, 0.5206], ["C", 0.8328, 0.4993, 0.5204], ["C", 0.9964, 0.8328, 0.5206], ["C", 0.0031, 0.3363, 0.5218], ["Si", 0.1659, 0.6664, 0.4842], ["Si", 0.3326, 0.9984, 0.4824], ["Si", 0.1645, 0.1659, 0.4829], ["Si", 0.3333, 0.5022, 0.4842], ["Si", 0.5003, 0.8338, 0.4848], ["Si", 0.5012, 0.3339, 0.4829], ["Si", 0.6662, 0.6673, 0.4837], ["Si", 0.8329, 0.9995, 0.4843], ["Si", 0.6675, 0.1666, 0.4841], ["Si", 0.8338, 0.4995, 0.4839], ["Si", 0.9986, 0.8327, 0.484], ["Si", 0.0008, 0.3347, 0.4846], ["C", 0.1667, 0.5, 0.4715], ["C", 0.3333, 0.8333, 0.4715], ["C", 0.1667, 1.0, 0.4715], ["C", 0.3333, 0.3333, 0.4715], ["C", 0.5, 0.6667, 0.4715], ["C", 0.5, 0.1667, 0.4715], ["C", 0.6667, 0.5, 0.4715], ["C", 0.8333, 0.8333, 0.4715], ["C", 0.6667, 1.0, 0.4715], ["C", 0.8333, 0.3333, 0.4715], ["C", 0.0, 0.6667, 0.4715], ["C", 0.0, 0.1667, 0.4715], ["Si", 0.1667, 0.5, 0.4347], ["Si", 0.3333, 0.8333, 0.4347], ["Si", 0.1667, 1.0, 0.4347], ["Si", 0.3333, 0.3333, 0.4347], ["Si", 0.5, 0.6667, 0.4347], ["Si", 0.5, 0.1667, 0.4347], ["Si", 0.6667, 0.5, 0.4347], ["Si", 0.8333, 0.8333, 0.4347], ["Si", 0.6667, 1.0, 0.4347], ["Si", 0.8333, 0.3333, 0.4347], ["Si", 0.0, 0.6667, 0.4347], ["Si", 0.0, 0.1667, 0.4347], ["C", 0.1667, 0.6667, 0.4225], ["C", 0.3333, 0.0, 0.4225], ["C", 0.1667, 0.1667, 0.4225], ["C", 0.3333, 0.5, 0.4225], ["C", 0.5, 0.8333, 0.4225], ["C", 0.5, 0.3333, 0.4225], ["C", 0.6667, 0.6667, 0.4225], ["C", 0.8333, 0.0, 0.4225], ["C", 0.6667, 0.1667, 0.4225], ["C", 0.8333, 0.5, 0.4225], ["C", 0.0, 0.8333, 0.4225], ["C", 0.0, 0.3333, 0.4225], ["Si", 0.1667, 0.6667, 0.3858], ["Si", 0.3333, 0.0, 0.3858], ["Si", 0.1667, 0.1667, 0.3858], ["Si", 0.3333, 0.5, 0.3858], ["Si", 0.5, 0.8333, 0.3858], ["Si", 0.5, 0.3333, 0.3858], ["Si", 0.6667, 0.6667, 0.3858], ["Si", 0.8333, 0.0, 0.3858], ["Si", 0.6667, 0.1667, 0.3858], ["Si", 0.8333, 0.5, 0.3858], ["Si", 0.0, 0.8333, 0.3858], ["Si", 0.0, 0.3333, 0.3858], ["C", 1.0, 0.5, 0.3736], ["C", 0.1667, 0.8333, 0.3736], ["C", 0.0, 0.0, 0.3736], ["C", 0.1667, 0.3333, 0.3736], ["C", 0.3333, 0.6667, 0.3736], ["C", 0.3333, 0.1667, 0.3736], ["C", 0.5, 0.5, 0.3736], ["C", 0.6667, 0.8333, 0.3736], ["C", 0.5, 1.0, 0.3736], ["C", 0.6667, 0.3333, 0.3736], ["C", 0.8333, 0.6667, 0.3736], ["C", 0.8333, 0.1667, 0.3736], ["Si", 1.0, 0.5, 0.3368], ["Si", 0.1667, 0.8333, 0.3368], ["Si", 0.0, 0.0, 0.3368], ["Si", 0.1667, 0.3333, 0.3368], ["Si", 0.3333, 0.6667, 0.3368], ["Si", 0.3333, 0.1667, 0.3368], ["Si", 0.5, 0.5, 0.3368], ["Si", 0.6667, 0.8333, 0.3368], ["Si", 0.5, 1.0, 0.3368], ["Si", 0.6667, 0.3333, 0.3368], ["Si", 0.8333, 0.6667, 0.3368], ["Si", 0.8333, 0.1667, 0.3368], ["C", 0.1667, 0.6667, 0.3246], ["C", 0.3333, 0.0, 0.3246], ["C", 0.1667, 0.1667, 0.3246], ["C", 0.3333, 0.5, 0.3246], ["C", 0.5, 0.8333, 0.3246], ["C", 0.5, 0.3333, 0.3246], ["C", 0.6667, 0.6667, 0.3246], ["C", 0.8333, 0.0, 0.3246], ["C", 0.6667, 0.1667, 0.3246], ["C", 0.8333, 0.5, 0.3246], ["C", 0.0, 0.8333, 0.3246], ["C", 0.0, 0.3333, 0.3246], ["H", 0.1667, 0.6667, 0.3038], ["H", 0.3333, 0.0, 0.3038], ["H", 0.1667, 0.1667, 0.3038], ["H", 0.3333, 0.5, 0.3038], ["H", 0.5, 0.8333, 0.3038], ["H", 0.5, 0.3333, 0.3038], ["H", 0.6667, 0.6667, 0.3038], ["H", 0.8333, 0.0, 0.3038], ["H", 0.6667, 0.1667, 0.3038], ["H", 0.8333, 0.5, 0.3038], ["H", 0.0, 0.8333, 0.3038], ["H", 0.0, 0.3333, 0.3038], ["Si", 0.0045, 0.5082, 0.0008], ["Si", 0.1712, 0.8341, 0.9992], ["Si", 0.9933, 0.9965, 0.9985], ["Si", 0.1688, 0.3326, 0.9987], ["Si", 0.3327, 0.6643, 0.0002], ["Si", 0.3338, 0.165, 0.9989], ["Si", 0.4969, 0.4954, 0.9981], ["Si", 0.6659, 0.8312, 0.9998], ["Si", 0.5021, 0.9993, 0.9982], ["Si", 0.6691, 0.3362, 0.9997], ["Si", 0.8347, 0.6661, 0.0106], ["Si", 0.8369, 0.1744, 0.9979], ["C", 0.1701, 0.67, 0.0128], ["C", 0.336, 0.0002, 0.0116], ["C", 0.1641, 0.1628, 0.011], ["C", 0.3346, 0.499, 0.0119], ["C", 0.5003, 0.8326, 0.0118], ["C", 0.5003, 0.3329, 0.0115], ["C", 0.6652, 0.6636, 0.0125], ["C", 0.8318, 0.0029, 0.0112], ["C", 0.6677, 0.1676, 0.0109], ["C", 0.8345, 0.4991, 0.014], ["C", 0.0029, 0.8347, 0.0122], ["C", 0.0029, 0.3373, 0.0113], ["Si", 0.1681, 0.6675, 0.049], ["Si", 0.3345, 0.9999, 0.0483], ["Si", 0.1658, 0.1661, 0.048], ["Si", 0.3333, 0.4992, 0.0485], ["Si", 0.4999, 0.8339, 0.0484], ["Si", 0.4992, 0.3326, 0.0483], ["Si", 0.6645, 0.6655, 0.0498], ["Si", 0.8332, 0.0019, 0.0482], ["Si", 0.666, 0.1659, 0.0481], ["Si", 0.8331, 0.4983, 0.0504], ["Si", 0.0023, 0.8352, 0.0497], ["Si", 0.0009, 0.3338, 0.0483], ["C", 0.1667, 0.5, 0.0611], ["C", 0.3333, 0.8333, 0.0611], ["C", 0.1667, 1.0, 0.0611], ["C", 0.3333, 0.3333, 0.0611], ["C", 0.5, 0.6667, 0.0611], ["C", 0.5, 0.1667, 0.0611], ["C", 0.6667, 0.5, 0.0611], ["C", 0.8333, 0.8333, 0.0611], ["C", 0.6667, 1.0, 0.0611], ["C", 0.8333, 0.3333, 0.0611], ["C", 0.0, 0.6667, 0.0611], ["C", 0.0, 0.1667, 0.0611], ["Si", 0.1667, 0.5, 0.0979], ["Si", 0.3333, 0.8333, 0.0979], ["Si", 0.1667, 1.0, 0.0979], ["Si", 0.3333, 0.3333, 0.0979], ["Si", 0.5, 0.6667, 0.0979], ["Si", 0.5, 0.1667, 0.0979], ["Si", 0.6667, 0.5, 0.0979], ["Si", 0.8333, 0.8333, 0.0979], ["Si", 0.6667, 1.0, 0.0979], ["Si", 0.8333, 0.3333, 0.0979], ["Si", 0.0, 0.6667, 0.0979], ["Si", 0.0, 0.1667, 0.0979], ["C", 0.1667, 0.6667, 0.1101], ["C", 0.3333, 0.0, 0.1101], ["C", 0.1667, 0.1667, 0.1101], ["C", 0.3333, 0.5, 0.1101], ["C", 0.5, 0.8333, 0.1101], ["C", 0.5, 0.3333, 0.1101], ["C", 0.6667, 0.6667, 0.1101], ["C", 0.8333, 0.0, 0.1101], ["C", 0.6667, 0.1667, 0.1101], ["C", 0.8333, 0.5, 0.1101], ["C", 0.0, 0.8333, 0.1101], ["C", 0.0, 0.3333, 0.1101], ["Si", 0.1667, 0.6667, 0.1468], ["Si", 0.3333, 0.0, 0.1468], ["Si", 0.1667, 0.1667, 0.1468], ["Si", 0.3333, 0.5, 0.1468], ["Si", 0.5, 0.8333, 0.1468], ["Si", 0.5, 0.3333, 0.1468], ["Si", 0.6667, 0.6667, 0.1468], ["Si", 0.8333, 0.0, 0.1468], ["Si", 0.6667, 0.1667, 0.1468], ["Si", 0.8333, 0.5, 0.1468], ["Si", 0.0, 0.8333, 0.1468], ["Si", 0.0, 0.3333, 0.1468], ["C", 1.0, 0.5, 0.1589], ["C", 0.1667, 0.8333, 0.1589], ["C", 0.0, 0.0, 0.1589], ["C", 0.1667, 0.3333, 0.1589], ["C", 0.3333, 0.6667, 0.1589], ["C", 0.3333, 0.1667, 0.1589], ["C", 0.5, 0.5, 0.1589], ["C", 0.6667, 0.8333, 0.1589], ["C", 0.5, 1.0, 0.1589], ["C", 0.6667, 0.3333, 0.1589], ["C", 0.8333, 0.6667, 0.1589], ["C", 0.8333, 0.1667, 0.1589], ["Si", 1.0, 0.5, 0.1957], ["Si", 0.1667, 0.8333, 0.1957], ["Si", 0.0, 0.0, 0.1957], ["Si", 0.1667, 0.3333, 0.1957], ["Si", 0.3333, 0.6667, 0.1957], ["Si", 0.3333, 0.1667, 0.1957], ["Si", 0.5, 0.5, 0.1957], ["Si", 0.6667, 0.8333, 0.1957], ["Si", 0.5, 1.0, 0.1957], ["Si", 0.6667, 0.3333, 0.1957], ["Si", 0.8333, 0.6667, 0.1957], ["Si", 0.8333, 0.1667, 0.1957], ["C", 0.1667, 0.6667, 0.208], ["C", 0.3333, 0.0, 0.208], ["C", 0.1667, 0.1667, 0.208], ["C", 0.3333, 0.5, 0.208], ["C", 0.5, 0.8333, 0.208], ["C", 0.5, 0.3333, 0.208], ["C", 0.6667, 0.6667, 0.208], ["C", 0.8333, 0.0, 0.208], ["C", 0.6667, 0.1667, 0.208], ["C", 0.8333, 0.5, 0.208], ["C", 0.0, 0.8333, 0.208], ["C", 0.0, 0.3333, 0.208], ["H", 0.1667, 0.6667, 0.2288], ["H", 0.3333, 0.0, 0.2288], ["H", 0.1667, 0.1667, 0.2288], ["H", 0.3333, 0.5, 0.2288], ["H", 0.5, 0.8333, 0.2288], ["H", 0.5, 0.3333, 0.2288], ["H", 0.6667, 0.6667, 0.2288], ["H", 0.8333, 0.0, 0.2288], ["H", 0.6667, 0.1667, 0.2288], ["H", 0.8333, 0.5, 0.2288], ["H", 0.0, 0.8333, 0.2288], ["H", 0.0, 0.3333, 0.2288], ["O", 0.4429, 0.2487, 0.7444], ["Sc", 0.9906, 0.6498, 0.6409], ["Ba", 0.5142, 0.0801, 0.8353], ["Ba", 0.275, 0.1146, 0.7094], ["O", 0.0808, 0.1154, 0.7452], ["O", 0.9625, 0.5546, 0.836], ["Ba", 0.2836, 0.3225, 0.7723], ["O", 0.3482, 0.8494, 0.7176], ["O", 0.6777, 0.8239, 0.5653], ["O", 0.6639, 0.8065, 0.969], ["Sc", 0.0326, 0.4079, 0.8331], ["O", 0.969, 0.9647, 0.9674], ["O", 0.6347, 0.026, 0.6445], ["O", 0.6722, 0.255, 0.7878], ["Ba", 0.5206, 0.7521, 0.7248], ["Ba", 0.4604, 0.0465, 0.7619], ["Ba", 0.7239, 0.9739, 0.9368], ["Sc", 0.7923, 0.4939, 0.5918], ["O", 0.7628, 0.5683, 0.8005], ["O", 0.569, 0.7231, 0.6739], ["O", 0.4244, 0.7267, 0.9188], ["Ba", 0.3734, 0.9108, 0.6624], ["Ba", 0.039, 0.779, 0.8023], ["O", 0.8855, 0.9076, 0.793], ["Sc", 0.8591, 0.8249, 0.5866], ["O", 0.5554, 0.6202, 0.8621], ["Ba", 0.0857, 0.6687, 0.7122], ["O", 0.999, 0.5162, 0.5663], ["O", 0.4752, 0.0271, 0.5637], ["Ba", 0.8452, 0.7654, 0.6908], ["Ba", 0.4092, 0.2457, 0.5844], ["O", 0.5022, 0.988, 0.9659], ["O", 0.9966, 0.535, 0.97], ["Ba", 0.1519, 0.0251, 0.9352], ["O", 0.8235, 0.2466, 0.8313], ["Ba", 0.7762, 0.5555, 0.8756], ["O", 0.2721, 0.3634, 0.6261], ["O", 0.17, 0.8507, 0.564], ["Ba", 0.8036, 0.6586, 0.9521], ["O", 0.3183, 0.977, 0.8034], ["Ba", 0.9657, 0.1953, 0.7069], ["O", 0.3382, 0.1627, 0.9674], ["Ba", 0.2393, 0.5064, 0.6622], ["Ba", 0.6791, 0.4782, 0.7547], ["O", 0.8459, 0.1945, 0.9659], ["O", 0.5917, 0.3356, 0.8448], ["Ba", 0.4661, 0.6101, 0.598], ["O", 0.0902, 0.8135, 0.6699], ["Sc", 0.1483, 0.6976, 0.587], ["Ba", 0.6385, 0.0089, 0.5933], ["O", 0.958, 0.7203, 0.6073], ["O", 0.1743, 0.8374, 0.9674], ["Ba", 0.0346, 0.3209, 0.5967], ["Ba", 0.1672, 0.6286, 0.8911], ["O", 0.273, 0.8958, 0.9148], ["O", 0.4166, 0.4485, 0.911], ["Sc", 0.7515, 0.3956, 0.8181], ["O", 0.4997, 0.4982, 0.9664], ["O", 0.7461, 0.7396, 0.9105], ["O", 0.3226, 0.6587, 0.9684], ["Ba", 0.8607, 0.1531, 0.7879], ["O", 0.8956, 0.0082, 0.6711], ["O", 0.8275, 0.4549, 0.917], ["Sc", 0.7093, 0.8972, 0.652], ["O", 0.5019, 0.4894, 0.5631], ["O", 0.7506, 0.8465, 0.6172], ["O", 0.7576, 0.9554, 0.7406], ["O", 0.4104, 0.1609, 0.6634], ["O", 0.5098, 0.5784, 0.7651], ["O", 0.6133, 0.4382, 0.6117], ["Sc", 0.3351, 0.8288, 0.9453], ["O", 0.0095, 0.4397, 0.6856], ["Sc", 0.3079, 0.4975, 0.9435], ["O", 0.6714, 0.3374, 0.5649], ["Ba", 0.7595, 0.3009, 0.6589], ["O", 0.0987, 0.3612, 0.8003], ["Ba", 0.3507, 0.3702, 0.8619], ["O", 0.3123, 0.6714, 0.5667], ["O", 0.9972, 0.9946, 0.5658], ["O", 0.8985, 0.444, 0.6206], ["Ba", 0.6322, 0.6983, 0.8075], ["Ba", 0.1475, 0.1065, 0.6471], ["O", 0.1968, 0.329, 0.5642], ["Sc", 0.9123, 0.923, 0.7544], ["O", 0.2076, 0.2805, 0.6859], ["Ba", 0.5264, 0.2957, 0.9348], ["O", 0.1183, 0.4566, 0.9258], ["O", 0.1801, 0.3365, 0.9673], ["O", 0.806, 0.5592, 0.6649], ["O", 0.6975, 0.3649, 0.9688], ["O", 0.9239, 0.7527, 0.7399], ["Ba", 0.5207, 0.4356, 0.6555], ["O", 0.2014, 0.6927, 0.6251], ["Sc", 0.9264, 0.3904, 0.9435], ["Sc", 0.5422, 0.6558, 0.8998], ["O", 0.8377, 0.1697, 0.5649], ["O", 0.1746, 0.4491, 0.86], ["O", 0.8189, 0.6551, 0.5637]]}, "definitions": "The barrier for holes is the channel's valence edge less the insulator's, and that for electrons is the insulator's conduction edge less the channel's. By our own rule, the glass's valence edge passes over one filled level for every 20 anions, which in oxides usually puts it 0.2 to 0.7 eV under the highest, and with nitrogen can put it further. Its conduction edge passes over up to as many empty levels that are spread over fewer than ten atoms.", "run_times": ["r²SCAN and HSE06 on the channel's crystal (8 atoms): 8 s on 16 vCPUs (Intel Xeon).", "melt, quench and vibrations of the glass with PET-MAD, 6 runs (99 atoms): 1,649 to 1,700 s each on 4 vCPUs (AMD EPYC).", "r²SCAN relaxation of the glass in the DFT code, 6 runs (99 atoms): 242 to 866 s each on 16 vCPUs (AMD EPYC).", "levels of the glass in the DFT code, once with HSE06 and twice with dielectric-dependent PBE0, 6 runs (99 atoms): 362 to 1,234 s each on 16 vCPUs (AMD EPYC, Intel Xeon).", "melt and quench of the insulator on the channel with PET-MAD, 10 runs (266 atoms): 662 to 1,592 s each on 16 vCPUs (AMD EPYC, Intel Xeon).", "r²SCAN relaxation of the stack in the DFT code, 10 runs (362 atoms): 300 to 549 s each on 16 vCPUs (AMD EPYC, Intel Xeon)."]}